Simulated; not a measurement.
{"formula": "ZrRh", "space_group": "Pnma", "property": "electron–phonon coupling and superconductivity", "method": {"name": "Harmonic phonons and their coupling to the electrons by linear response in r²SCAN, without spin–orbit coupling, and then the isotropic Eliashberg equations, with an assumed μ* of 0.13, the conventional value (arXiv:cond-mat/9604124), which we take at the phonons' root mean square energy", "program": "dft", "known_error": "In our tests on 39 superconductors it gave 0.3 to 5.5 times the measured transition temperature, and typically 1.3 times, on 20 its λ was typically 1.5 times the value inferred from experiment, and a few metals that hardly superconduct, or don't, got transitions of up to 12 K."}, "notes": ["The mesh of phonons stands for a supercell 12 Å wide. The electrons' smearing of 0.4 eV, with which the phonons were calculated, can hide a weak charge-density wave. For the sums over the Fermi surface, the phonons and their coupling were interpolated onto a much denser mesh.", "A transition temperature of zero means that none was found down to 0.1 K."], "caution": "Some of these results are doubtful; see the notes after them.", "structure": {"cell": {"a": 6.147, "b": 4.475, "c": 5.261}, "sites": [["Zr", "4c", 0.1764, 0.25, 0.1409], ["Rh", "4c", 0.0467, 0.25, 0.67]], "relaxed_in": "r²SCAN", "starting_structure": "a calculated one from the Materials Project"}, "values": {"electron_phonon_coupling_lambda": 0.27, "lambda_by_the_element_that_moves": {"Zr": 0.12, "Rh": 0.15}, "three_lowest_branches_share_of_lambda_percent": 25, "most_strongly_coupled_share_of_the_zone_that_gives_half_of_lambda_percent": 39, "superconducting_temperature_K": 0.0, "superconducting_temperature_at_other_mu_star_K": {"0.10": 0, "0.16": 0}, "superconducting_temperature_anisotropic_K": 0.0, "sommerfeld_coefficient_with_phonon_enhancement_mJ_per_K2_per_mol_of_formula_units": 2.2, "states_of_both_spins_at_fermi_level_per_eV_per_atom": 0.37, "plasma_energy_eV": 3.1, "root_mean_square_fermi_speed_1e6_m_per_s": 0.43, "coupling_weighted_logarithmic_mean_phonon_energy_meV": 14, "coupling_weighted_root_mean_square_phonon_energy_meV": 16, "lambda_times_mean_square_phonon_energy_meV2": 70, "phonon_energy_below_which_half_of_lambda_lies_meV": 14, "highest_phonon_energy_meV": 28}, "measured": ["Measured on RhZr (phase not stated): superconducting temperature 2.7 K."], "ground_state": {"method": "r²SCAN", "program": "dft", "energy_above_hull_meV_per_atom": 0, "magnetic_order": "none"}, "notes_on_the_results": {"notes": ["The density of states is averaged over much less than 0.1 eV, and a mean over that range differs from it.", "With an eighth of the points on the mesh for the Fermi surface, λ comes out 3% higher. The full mesh's density of states is within 3% of the converged one. The phonons' own mesh wasn't refined. At q = (0, 0.5, 0), q = (0, 0.5, 0.5), q = (0.5, 0, 0), q = (0.5, 0, 0.5), q = (0.5, 0.5, 0) and q = (0.5, 0.5, 0.5) in the reciprocal axes of the cell that is given, where a distortion would double the primitive cell, the phonons are merely interpolated, so an instability there could be missed."]}, "run_times": {"this_property": ["r²SCAN single point, 2 runs (8 atoms): 6 s (72 k-points) and 18 s (588 k-points) on 4 vCPUs (AMD EPYC).", "r²SCAN relaxation (8 atoms, 240 k-points, 2 steps): 6 s on 16 vCPUs (AMD EPYC).", "r²SCAN DFPT electron–phonon coupling with its ground state, Boltzmann resistivity and Eliashberg equations (8 atoms, 324 k-points, 12-point q-mesh, 6,144-point fine k- and q-mesh): 28 min on 60 vCPUs (AMD EPYC).", "Together these used 28 vCPU-hours."]}}